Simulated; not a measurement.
{"material": "Rh₂P on diamond(110)", "family": "contacts to diamond", "design": {"semiconductor": "diamond", "face": "(110)", "contact": "Rh2P", "termination": null}, "name": "Rh₂P on diamond(110)", "semiconductor": "diamond", "semiconductor_face": "(110)", "contact": "Rh2P", "contact_structure": "relaxed from COD 1539071", "contact_space_group": "Fm-3m", "spin": "none, so any magnetic order is left out", "terminating_element": null, "segregated_element": null, "method": "Periodic cells of alternating semiconductor and contact, each with two interfaces and its own orientation of the contact, which takes the strain. The learned potential PET-MAD chose each cell's endings and arrangement. Our DFT code then relaxed all but the semiconductor's middle in r²SCAN (PAW, 480 eV). A barrier joins r²SCAN's Fermi level to the bulk's HSE06 band edges through the electrostatic potential in that middle, with spin–orbit coupling in the valence edge. It and the interface energy are means of the cell's two interfaces. The interface energy is against the bulk semiconductor and the strained contact, whose strain energy is the learned potential's, at the chemical potentials given, which are in the middle of any range that is left free, and against the pure element for any added atoms. That with no reservoir has each cell at the potentials that favour it least, of those that the two crystals allow. A relaxation has settled once its forces are under 0.12 eV/Å and the next step promises under 0.03 eV, or once they are under 0.35 eV/Å and two steps have gained under 0.03 eV.", "check_against_measurements": {"summary": "This method failed its comparison with measurements on such contacts. Against published hole barriers of 38 contacts on bare or terminated diamond, it was 0.62 eV off (root mean square), and 0.31 eV too high on average. The difference between two contacts or terminations was 0.66 eV off, which ties with the 0.67 eV of predicting none. Compounds and interface energies are unchecked. That comparison came before terminated faces were made to keep their order, and a rerun of most of those cases was no better. The calculated gap is 5.30 eV, against a measured 5.47 (as quoted by Baumann and Nemanich, Journal of Applied Physics 83, 2072, 1998). So these values are this method's, and aren't known to be a real contact's.", "properties": {}}, "notes": ["with one cell, the barrier is that of the arrangement found, and another search could give a different one", "every interface is clean and at 0 K; the search lets the outer 3 to 4 Å of each crystal mix, which for a reactive metal can take up most or all of the contact, as that may be only 11 Å thick", "the search is short and can miss the lowest arrangement, and the barriers have no image lowering or band bending", "the k-mesh is shifted to leave out the zone's centre, so states at a band's very edge aren't sampled; a negative barrier means that the Fermi level lies in the band, and its size is rough", "VASP supplied the band edges' small steps from the k-mesh to the true extrema, and the spin–orbit shift"], "electron_barrier_eV": 4.3, "hole_barrier_eV": 0.99, "hse06_band_gap_eV": 5.3, "interface_energy_J_per_m2": 4.2, "interface_energy_with_no_reservoir_J_per_m2": 4.2, "values_are": "means over the cells", "cells_without_a_result": 0, "barrier_standard_error_eV": 0.14, "barrier_standard_error_is": "from the 0.14 eV by which such a contact's cells usually scatter", "chemical_potentials_against_the_elements_eV": {"C": 0.0, "Rh": -0.63, "P": -1.27}, "cells": [{"contact_face": "(111)", "contact_strains_percent": [5.6, -3.0], "area_angstrom2": 53.8, "formula": "C144P16Rh32", "electron_barrier_eV": 4.3, "hole_barrier_eV": 0.99, "interface_energy_J_per_m2": 4.2, "k_mesh": [4, 4, 1], "largest_force_eV_per_angstrom": 0.299, "relaxation_settled": true, "thickest_mixed_layer_angstrom": 0.0, "contact_atoms": 48, "contact_atoms_over_3.6_angstrom_from_the_semiconductors": 24, "structure_from_the_learned_potential": {"lattice_angstrom": [[0.0, 7.121, 0.0], [-7.553, 0.0, 0.0], [2.521, 0.07, 28.352]], "species": ["Rh", "Rh", "Rh", "Rh", "Rh", "Rh", "Rh", "Rh", "P", "P", "P", "P", "Rh", "Rh", "Rh", "Rh", "C", "C", "C", "C", "C", "C", "C", "C", "C", "C", "C", "C", "C", "C", "C", "C", "C", "C", "C", "C", "C", "C", "C", "C", "C", "C", "C", "C", "C", "C", "C", "C", "C", "C", "C", "C", "C", "C", "C", "C", "C", "C", "C", "C", "C", "C", "C", "C", "C", "C", "C", "C", "C", "C", "C", "C", "C", "C", "C", "C", "C", "C", "C", "C", "C", "C", "C", "C", "C", "C", "C", "C", "C", "C", "C", "C", "C", "C", "C", "C", "C", "C", "C", "C", "C", "C", "C", "C", "C", "C", "C", "C", "C", "C", "C", "C", "C", "C", "C", "C", "C", "C", "C", "C", "C", "C", "C", "C", "C", "C", "C", "C", "C", "C", "C", "C", "C", "C", "C", "C", "C", "C", "C", "C", "C", "C", "C", "C", "C", "C", "C", "C", "C", "C", "C", "C", "C", "C", "C", "C", "C", "C", "C", "C", "Rh", "Rh", "Rh", "Rh", "P", "P", "P", "P", "Rh", "Rh", "Rh", "Rh", "Rh", "Rh", "Rh", "Rh", "P", "P", "P", "P", "Rh", "Rh", "Rh", "Rh", "Rh", "Rh", "Rh", "Rh", "P", "P", "P", "P"], "cartesian_positions_angstrom": [[-2.207, 1.382, -11.867], [-0.311, 4.943, -11.868], [-5.972, 1.376, -11.806], [-4.098, 4.937, -11.806], [-0.356, 2.662, -10.254], [-2.161, 6.224, -10.254], [-6.022, 6.2, -10.183], [-4.051, 2.64, -10.182], [-2.142, 1.355, -9.583], [-0.377, 4.916, -9.585], [-5.886, 1.381, -9.51], [-4.185, 4.944, -9.511], [-3.944, 0.295, -8.455], [-6.131, 3.857, -8.454], [-0.2, 0.597, -8.444], [-2.319, 4.159, -8.446], [-6.268, 5.36, -6.965], [-0.012, 6.204, -6.96], [-3.801, 1.801, -6.966], [-2.505, 2.648, -6.964], [-4.978, 6.184, -6.928], [-5.094, 2.623, -6.925], [-1.204, 1.849, -6.921], [-1.316, 5.409, -6.926], [-7.507, 2.678, -6.864], [-2.565, 6.236, -6.86], [-3.73, 5.37, -6.827], [-6.343, 1.812, -6.828], [-1.24, 0.9, -5.675], [-1.283, 4.46, -5.682], [-0.003, 7.102, -5.667], [-5.026, 7.124, -5.671], [-5.05, 3.563, -5.671], [-6.287, 4.474, -5.67], [-2.514, 3.538, -5.666], [-7.551, 3.621, -5.673], [-2.524, 0.059, -5.671], [-3.768, 4.403, -5.672], [-3.787, 0.914, -5.669], [-6.304, 0.848, -5.67], [-0.006, 6.224, -4.403], [-2.517, 2.662, -4.403], [-6.291, 5.348, -4.404], [-5.03, 6.226, -4.404], [-1.269, 5.348, -4.406], [-3.786, 1.787, -4.401], [-1.252, 1.788, -4.399], [-3.773, 5.338, -4.401], [-0.0, 2.683, -4.408], [-5.045, 2.668, -4.403], [-2.521, 6.241, -4.408], [-6.3, 1.78, -4.398], [0.0, 0.0, -3.147], [-1.259, 4.451, -3.147], [0.0, 3.561, -3.147], [-1.259, 0.89, -3.147], [-5.036, 0.0, -3.147], [-6.294, 4.451, -3.147], [-5.036, 3.561, -3.147], [-6.294, 0.89, -3.147], [-2.518, 0.0, -3.147], [-3.777, 4.451, -3.147], [-2.518, 3.561, -3.147], [-3.777, 0.89, -3.147], [-6.294, 1.78, -1.888], [0.0, 6.231, -1.888], [-6.294, 5.341, -1.888], [0.0, 2.67, -1.888], [-3.777, 1.78, -1.888], [-5.036, 6.231, -1.888], [-3.777, 5.341, -1.888], [-5.036, 2.67, -1.888], [-1.259, 1.78, -1.888], [-2.518, 6.231, -1.888], [-1.259, 5.341, -1.888], [-2.518, 2.67, -1.888], [-5.036, 3.561, -0.629], [-6.294, 0.89, -0.629], [-5.036, 0.0, -0.629], [-6.294, 4.451, -0.629], [-2.518, 3.561, -0.629], [-3.777, 0.89, -0.629], [-2.518, 0.0, -0.629], [-3.777, 4.451, -0.629], [0.0, 3.561, -0.629], [-1.259, 0.89, -0.629], [0.0, 0.0, -0.629], [-1.259, 4.451, -0.629], [-3.777, 5.341, 0.629], [-5.036, 2.67, 0.629], [-3.777, 1.78, 0.629], [-5.036, 6.231, 0.629], [-1.259, 5.341, 0.629], [-2.518, 2.67, 0.629], [-1.259, 1.78, 0.629], [-2.518, 6.231, 0.629], [-6.294, 5.341, 0.629], [-7.553, 2.67, 0.629], [-6.294, 1.78, 0.629], [-7.553, 6.231, 0.629], [-2.518, 0.0, 1.888], [-3.777, 4.451, 1.888], [-2.518, 3.561, 1.888], [-3.777, 0.89, 1.888], [0.0, 0.0, 1.888], [-1.259, 4.451, 1.888], [0.0, 3.561, 1.888], [-1.259, 0.89, 1.888], [-5.036, 0.0, 1.888], [-6.294, 4.451, 1.888], [-5.036, 3.561, 1.888], [-6.294, 0.89, 1.888], [-1.259, 1.78, 3.147], [-2.518, 6.231, 3.147], [-1.259, 5.341, 3.147], [-2.518, 2.67, 3.147], [-6.294, 1.78, 3.147], [-7.553, 6.231, 3.147], [-6.294, 5.341, 3.147], [-7.553, 2.67, 3.147], [-3.777, 1.78, 3.147], [-5.036, 6.231, 3.147], [-3.777, 5.341, 3.147], [-5.036, 2.67, 3.147], [-7.552, 3.552, 4.405], [-2.515, 3.565, 4.403], [-1.259, 0.885, 4.408], [-7.55, 0.003, 4.406], [-1.256, 4.453, 4.402], [-2.521, 0.006, 4.41], [-6.289, 0.881, 4.405], [-6.298, 4.447, 4.405], [-3.778, 0.896, 4.404], [-5.031, -0.006, 4.402], [-3.772, 4.45, 4.406], [-5.036, 3.565, 4.408], [-0.002, 2.617, 5.671], [-7.541, 6.249, 5.669], [-1.248, 5.392, 5.672], [-3.764, 5.319, 5.675], [-1.263, 1.758, 5.678], [-5.022, 6.178, 5.667], [-2.528, 6.232, 5.68], [-2.497, 2.674, 5.673], [-5.042, 2.692, 5.673], [-6.302, 5.336, 5.681], [-3.782, 1.834, 5.678], [-6.276, 1.77, 5.683], [-3.817, 0.858, 6.83], [-1.202, 4.421, 6.829], [-4.98, -0.007, 6.861], [-0.041, 3.552, 6.864], [-6.227, 0.82, 6.927], [-2.573, 0.046, 6.938], [-2.449, 3.608, 6.93], [-6.347, 4.378, 6.918], [-3.742, 4.429, 6.969], [-7.53, 0.026, 6.961], [-5.041, 3.588, 6.964], [-1.279, 0.861, 6.967], [-5.232, 2.074, 8.446], [-7.356, 5.63, 8.441], [-3.609, 5.931, 8.455], [-1.422, 2.367, 8.453], [-3.363, 1.293, 9.512], [-1.668, 4.849, 9.514], [-5.411, 4.881, 9.588], [-7.177, 1.315, 9.587], [-1.531, 0.026, 10.187], [-3.504, 3.589, 10.188], [-5.387, 0.01, 10.256], [-7.197, 3.569, 10.255], [-3.451, 1.293, 11.81], [-1.578, 4.853, 11.811], [-7.239, 1.29, 11.872], [-5.344, 4.851, 11.872], [-1.578, 0.111, 12.598], [-7.24, 3.668, 12.617], [-5.344, 0.108, 12.618], [-3.454, 3.671, 12.599], [-5.337, 2.514, 13.395], [-3.451, 6.08, 13.392], [-1.579, 2.52, 13.392], [-7.246, 6.075, 13.395], [-1.577, 0.22, 14.965], [-7.244, 3.786, 14.961], [-5.336, 0.226, 14.962], [-3.45, 3.781, 14.965], [-3.452, 6.194, 15.759], [-1.577, 2.633, 15.759], [-7.238, 6.198, 15.738], [-5.344, 2.637, 15.739]]}, "structure_relaxed_in_r2scan": {"lattice_angstrom": [[0.0, 7.121, 0.0], [-7.553, 0.0, 0.0], [2.523, 0.055, 28.343]], "species": ["Rh", "Rh", "Rh", "Rh", "Rh", "Rh", "Rh", "Rh", "P", "P", "P", "P", "Rh", "Rh", "Rh", "Rh", "C", "C", "C", "C", "C", "C", "C", "C", "C", "C", "C", "C", "C", "C", "C", "C", "C", "C", "C", "C", "C", "C", "C", "C", "C", "C", "C", "C", "C", "C", "C", "C", "C", "C", "C", "C", "C", "C", "C", "C", "C", "C", "C", "C", "C", "C", "C", "C", "C", "C", "C", "C", "C", "C", "C", "C", "C", "C", "C", "C", "C", "C", "C", "C", "C", "C", "C", "C", "C", "C", "C", "C", "C", "C", "C", "C", "C", "C", "C", "C", "C", "C", "C", "C", "C", "C", "C", "C", "C", "C", "C", "C", "C", "C", "C", "C", "C", "C", "C", "C", "C", "C", "C", "C", "C", "C", "C", "C", "C", "C", "C", "C", "C", "C", "C", "C", "C", "C", "C", "C", "C", "C", "C", "C", "C", "C", "C", "C", "C", "C", "C", "C", "C", "C", "C", "C", "C", "C", "C", "C", "C", "C", "C", "C", "Rh", "Rh", "Rh", "Rh", "P", "P", "P", "P", "Rh", "Rh", "Rh", "Rh", "Rh", "Rh", "Rh", "Rh", "P", "P", "P", "P", "Rh", "Rh", "Rh", "Rh", "Rh", "Rh", "Rh", "Rh", "P", "P", "P", "P"], "cartesian_positions_angstrom": [[-2.233, 1.424, -11.883], [-0.295, 4.984, -11.884], [-5.98, 1.394, -11.812], [-4.102, 4.955, -11.814], [-0.383, 2.701, -10.268], [-2.145, 6.261, -10.269], [-6.01, 6.204, -10.154], [-4.071, 2.645, -10.154], [-2.166, 1.391, -9.594], [-0.362, 4.951, -9.594], [-5.946, 1.401, -9.501], [-4.133, 4.964, -9.504], [-3.961, 0.22, -8.471], [-6.119, 3.778, -8.47], [-0.27, 0.576, -8.466], [-2.259, 4.139, -8.465], [-6.273, 5.355, -6.974], [-0.027, 6.191, -6.963], [-3.801, 1.794, -6.971], [-2.495, 2.631, -6.965], [-4.981, 6.186, -6.914], [-5.094, 2.624, -6.915], [-1.198, 1.821, -6.914], [-1.326, 5.383, -6.915], [-7.508, 2.667, -6.839], [-2.572, 6.223, -6.839], [-3.748, 5.374, -6.792], [-6.33, 1.819, -6.79], [-1.247, 0.889, -5.674], [-1.283, 4.451, -5.675], [-0.011, 7.089, -5.673], [-5.024, 7.123, -5.675], [-5.06, 3.559, -5.676], [-6.297, 4.478, -5.676], [-2.519, 3.531, -5.677], [-7.552, 3.617, -5.672], [-2.53, 0.055, -5.676], [-3.778, 4.386, -5.674], [-3.784, 0.918, -5.672], [-6.306, 0.827, -5.676], [-0.001, 6.221, -4.405], [-2.515, 2.665, -4.409], [-6.288, 5.346, -4.408], [-5.03, 6.229, -4.408], [-1.263, 5.344, -4.407], [-3.781, 1.789, -4.405], [-1.256, 1.784, -4.406], [-3.773, 5.339, -4.405], [-0.001, 2.674, -4.408], [-5.042, 2.667, -4.407], [-2.518, 6.236, -4.409], [-6.299, 1.777, -4.406], [0.0, 0.0, -3.147], [-1.259, 4.451, -3.147], [0.0, 3.561, -3.147], [-1.259, 0.89, -3.147], [-5.036, 0.0, -3.147], [-6.294, 4.451, -3.147], [-5.036, 3.561, -3.147], [-6.294, 0.89, -3.147], [-2.518, 0.0, -3.147], [-3.777, 4.451, -3.147], [-2.518, 3.561, -3.147], [-3.777, 0.89, -3.147], [-6.294, 1.78, -1.888], [0.0, 6.231, -1.888], [-6.294, 5.341, -1.888], [0.0, 2.67, -1.888], [-3.777, 1.78, -1.888], [-5.036, 6.231, -1.888], [-3.777, 5.341, -1.888], [-5.036, 2.67, -1.888], [-1.259, 1.78, -1.888], [-2.518, 6.231, -1.888], [-1.259, 5.341, -1.888], [-2.518, 2.67, -1.888], [-5.036, 3.561, -0.629], [-6.294, 0.89, -0.629], [-5.036, 0.0, -0.629], [-6.294, 4.451, -0.629], [-2.518, 3.561, -0.629], [-3.777, 0.89, -0.629], [-2.518, 0.0, -0.629], [-3.777, 4.451, -0.629], [0.0, 3.561, -0.629], [-1.259, 0.89, -0.629], [0.0, 0.0, -0.629], [-1.259, 4.451, -0.629], [-3.777, 5.341, 0.629], [-5.036, 2.67, 0.629], [-3.777, 1.78, 0.629], [-5.036, 6.231, 0.629], [-1.259, 5.341, 0.629], [-2.518, 2.67, 0.629], [-1.259, 1.78, 0.629], [-2.518, 6.231, 0.629], [-6.294, 5.341, 0.629], [-7.553, 2.67, 0.629], [-6.294, 1.78, 0.629], [-7.553, 6.231, 0.629], [-2.518, 0.0, 1.888], [-3.777, 4.451, 1.888], [-2.518, 3.561, 1.888], [-3.777, 0.89, 1.888], [0.0, 0.0, 1.888], [-1.259, 4.451, 1.888], [0.0, 3.561, 1.888], [-1.259, 0.89, 1.888], [-5.036, 0.0, 1.888], [-6.294, 4.451, 1.888], [-5.036, 3.561, 1.888], [-6.294, 0.89, 1.888], [-1.259, 1.78, 3.147], [-2.518, 6.231, 3.147], [-1.259, 5.341, 3.147], [-2.518, 2.67, 3.147], [-6.294, 1.78, 3.147], [-7.553, 6.231, 3.147], [-6.294, 5.341, 3.147], [-7.553, 2.67, 3.147], [-3.777, 1.78, 3.147], [-5.036, 6.231, 3.147], [-3.777, 5.341, 3.147], [-5.036, 2.67, 3.147], [-7.552, 3.555, 4.408], [-2.508, 3.567, 4.404], [-1.259, 0.886, 4.409], [-7.546, 0.011, 4.404], [-1.252, 4.456, 4.407], [-2.519, 0.006, 4.406], [-6.285, 0.889, 4.408], [-6.298, 4.448, 4.408], [-3.779, 0.892, 4.407], [-5.034, -0.006, 4.409], [-3.767, 4.447, 4.408], [-5.035, 3.573, 4.403], [-0.006, 2.611, 5.671], [-7.541, 6.264, 5.67], [-1.247, 5.406, 5.676], [-3.767, 5.318, 5.675], [-1.266, 1.757, 5.677], [-5.025, 6.174, 5.674], [-2.528, 6.235, 5.673], [-2.503, 2.676, 5.672], [-5.039, 2.703, 5.67], [-6.308, 5.339, 5.678], [-3.782, 1.843, 5.678], [-6.273, 1.781, 5.677], [-3.806, 0.848, 6.79], [-1.226, 4.413, 6.792], [-4.984, 0.001, 6.841], [-0.048, 3.564, 6.836], [-6.228, 0.845, 6.914], [-2.57, 0.045, 6.915], [-2.461, 3.602, 6.917], [-6.353, 4.402, 6.913], [-3.751, 4.437, 6.97], [-7.524, 0.034, 6.964], [-5.054, 3.596, 6.963], [-1.275, 0.873, 6.971], [-5.301, 2.092, 8.466], [-7.29, 5.647, 8.463], [-3.597, 6.012, 8.469], [-1.438, 2.448, 8.471], [-3.425, 1.264, 9.501], [-1.61, 4.824, 9.503], [-5.392, 4.837, 9.593], [-7.197, 1.276, 9.594], [-1.549, 0.022, 10.154], [-3.486, 3.584, 10.154], [-5.414, -0.034, 10.268], [-7.176, 3.527, 10.269], [-3.456, 1.273, 11.812], [-1.579, 4.834, 11.813], [-7.263, 1.243, 11.883], [-5.325, 4.804, 11.883], [-1.588, 0.07, 12.583], [-7.243, 3.652, 12.615], [-5.345, 0.091, 12.614], [-3.447, 3.63, 12.583], [-5.354, 2.496, 13.391], [-3.461, 6.075, 13.396], [-1.575, 2.514, 13.396], [-7.234, 6.056, 13.392], [-1.575, 0.208, 14.947], [-7.234, 3.787, 14.952], [-5.353, 0.227, 14.952], [-3.46, 3.768, 14.948], [-3.447, 6.213, 15.76], [-1.588, 2.652, 15.76], [-7.243, 6.191, 15.728], [-5.345, 2.63, 15.729]]}}], "run_times": ["structure search with the learned potential PET-MAD (192 atoms): 1,395 s on 16 vCPUs (AMD EPYC).", "r²SCAN relaxation in our DFT code (192 atoms): 213 s on 16 vCPUs (AMD EPYC).", "r²SCAN single point in our DFT code (192 atoms): 294 s on 16 vCPUs (AMD EPYC)."]}